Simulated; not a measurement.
{"formula": "Cs3Y(PO4)2", "space_group": "P2_1", "property": "effective masses", "method": {"name": "r²SCAN without spin–orbit coupling or phonons, as the bare bands' conductivity masses, averaged over each edge's carriers at 300 K", "program": "The DFT code and BoltzTraP2 26.3.1", "known_error": "We have no test on bands as narrow as its holes', whose masses depend strongly on the functional, and whose real carriers often hop as small polarons, while in our tests the electrons' masses of 12 semiconductors were 8% off HSE06's."}, "notes": ["A carrier's mass is the harmonic mean over directions.", "The distance to the next band is the least at one k-point, among the states within 0.1 eV of the edge.", "A density-of-states mass gives the effective density of states at 300 K, and can lie under the conductivity mass where a band isn't parabolic.", "Values are capped at 50 mₑ. A heavier mass is only rough, and the interpolation's noise can make it far too light.", "Coordinates of k are in the reciprocal axes of the conventional cell.", "The remaining notes are on the crystal's structure and ground state.", "The gap in r²SCAN is typically 20 to 30% too narrow, by our tests."], "caution": "Some of these results are doubtful; see the notes after them.", "values": {"electron_mass_mₑ": 0.52, "electron_masses_by_direction_mₑ": {"at 3° from a": 0.49, "along b": 0.51, "at 3° from the normal to the ab plane": 0.57}, "electron_density_of_states_mass_mₑ": 0.51, "effective_density_of_conduction_states_at_300_K_per_cm3": 9.1e+18, "conduction_bottom_at": "Γ", "distance_to_the_next_conduction_band_eV": 0.7, "hole_mass_mₑ": "over 50", "hole_masses_by_direction_mₑ": {"along b": 35, "at 9° from [10−1]": "over 50", "at 11° from [101]": "over 50"}, "hole_density_of_states_mass_mₑ": 15, "effective_density_of_valence_states_at_300_K_per_cm3": 1.5e+21, "valence_top_at": "zone-boundary point k = (0, 0, 0.5)", "distance_to_the_next_valence_band_eV": 0.0}, "structure": {"cell": {"a": 10.253, "b": 10.378, "c": 10.591, "beta": 107.64}, "sites": [["Cs", "2a", 0.0099, 0, 0.2952], ["Cs", "2a", 0.0315, 0.35, 0.1659], ["Cs", "2a", 0.2728, 0.0624, 0.0662], ["Cs", "2a", 0.2811, 0.4776, 0.5184], ["Cs", "2a", 0.332, 0.5965, 0.9572], ["Cs", "2a", 0.4768, 0.8974, 0.7207], ["Y", "2a", 0.1587, 0.1453, 0.6628], ["Y", "2a", 0.3428, 0.79, 0.3361], ["P", "2a", 0.0978, 0.6704, 0.1491], ["P", "2a", 0.1334, 0.7984, 0.5762], ["P", "2a", 0.3627, 0.1351, 0.4261], ["P", "2a", 0.3991, 0.2735, 0.8464], ["O", "2a", 0.0119, 0.2486, 0.4992], ["O", "2a", 0.0228, 0.1529, 0.7928], ["O", "2a", 0.0565, 0.616, 0.0089], ["O", "2a", 0.1149, 0.9369, 0.6248], ["O", "2a", 0.1422, 0.8146, 0.1547], ["O", "2a", 0.201, 0.7119, 0.6939], ["O", "2a", 0.2185, 0.8039, 0.4783], ["O", "2a", 0.2282, 0.6024, 0.2411], ["O", "2a", 0.2672, 0.3391, 0.7559], ["O", "2a", 0.2795, 0.1238, 0.5238], ["O", "2a", 0.2908, 0.2207, 0.3088], ["O", "2a", 0.3634, 0.1266, 0.8314], ["O", "2a", 0.3854, 0.9982, 0.3764], ["O", "2a", 0.434, 0.3152, 0.9904], ["O", "2a", 0.4785, 0.8002, 0.2072], ["O", "2a", 0.4942, 0.6908, 0.4988]], "relaxed_in": "r²SCAN", "starting_structure": "a measured one from the Crystallography Open Database"}, "ground_state": {"method": "r²SCAN", "program": "dft", "energy_above_hull_meV_per_atom": 0, "magnetic_order": "none"}, "notes_on_the_results": {"notes": ["Holes, whose edge lies at the zone-boundary point k = (0, 0, 0.5): 34.7 mₑ along b, 55 at 9° from [10−1] and 95 at 11° from [101], with a harmonic mean of 52. Their density-of-states mass, with all bands and valleys, is 15.1 mₑ. At the edge's own wavevector, the next band lies 0.05 eV lower. Among the states within 0.1 eV of the edge, that vertical distance falls to zero.", "A check of the slopes at some points suggests that the interpolation makes the holes about 11% too light."]}, "run_times": {"this_property": ["r²SCAN single point with band energies, 5 runs (56 atoms, 12 k-points): from 40 s (bands at 21 k-points) to 7.7 min (bands at 320 k-points) on 16 vCPUs (AMD EPYC), summing to 22 min.", "BoltzTraP2, band interpolation and Boltzmann transport (56 atoms, 19 bands, 276 irreducible k-points): 4 s on 4 vCPUs (AMD EPYC).", "Together these used 5.8 vCPU-hours."]}}